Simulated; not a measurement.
{"formula": "Pd4Cu3Si", "space_group": "I4/mmm", "property": "relaxed structure and formation energy", "method": {"name": "r²SCAN", "program": "dft", "known_error": "On alloys and other crystals with few anions or none in our tests, it missed measured formation enthalpies by 0.05 eV per atom and volumes by 1.5% on average. Its competing phases and elements may have used any of our builds. Put on one zero, their energies agreed within 0.13 meV per atom in nine of ten, but about one magnetic run in fifty ended in another state."}, "notes": ["DFT took every step of the relaxation. No distortion of lower symmetry was looked for, except any that an order of spins or orbitals brings, so the crystal may be unstable against one.", "The hull is built from a list of measured and predicted phases of these elements, in the same method. Most of those were relaxed by a learned potential and then loosely by DFT, which in a few left the potential's cell as it was.", "In our tests the cohesive energies of 22 transition metals missed by 0.4 eV per atom on average, and a compound carries its elements' errors in proportion.", "The states at the Fermi level are averaged over about 0.1 eV.", "A label such as Cu1 counts that element's sites, in the structure's order.", "The formation energy is relative to fcc Pd (ferromagnetic in r²SCAN, unlike the real metal; the moments lower that metal by about 10 meV per Pd atom), fcc Cu and diamond Si.", "Our list of phases has no other structure of this formula, so none was compared."], "caution": "Some of these results are doubtful; see the notes after them.", "structure": {"cell": {"a": 4.254, "c": 11.627}, "sites": [["Pd", "8g", 0, 0.5, 0.1209], ["Cu", "2a", 0, 0, 0], ["Cu", "4e", 0, 0, 0.2484], ["Si", "2b", 0, 0, 0.5]], "relaxed_in": "r²SCAN", "before_relaxation": {"source": "a calculated one from the Alexandria database", "space_group": "I4/mmm", "cell": {"a": 4.309, "c": 11.751}, "sites": [["Pd", "8g", 0, 0.5, 0.1206], ["Cu", "2a", 0, 0, 0], ["Cu", "4e", 0, 0, 0.2482], ["Si", "2b", 0, 0, 0.5]]}}, "values": {"formation_energy_eV_per_atom": -0.324, "energy_above_hull_meV_per_atom": 31, "cohesive_energy_eV_per_atom": 4.42, "band_gap_eV": 0.0, "states_at_fermi_level_per_eV_per_atom": 0.3, "unenhanced_sommerfeld_coefficient_mJ_per_K2_per_mol_of_atoms": 0.7, "density_g_per_cm3": 10.17, "volume_Å3_per_atom": 13.15, "magnetic_order": "none", "dimensions_of_bonding": 3, "is_polar": false, "nearest_neighbours_Å": {"Pd–Cu": 2.55, "Pd–Si": 2.55}, "neighbours": {"Pd": "6 Cu (2 at 2.55, 2 at 2.59 and 2 at 2.61 Å), 2 Si at 2.55 Å and 6 Pd (1 at 2.81, 1 at 3.00 and 4 at 3.01 Å)", "Cu1": "8 Pd at 2.55 Å and 2 Cu at 2.89 Å", "Cu2": "8 Pd (4 at 2.59 and 4 at 2.61 Å), 5 Cu (1 at 2.89 and 4 at 3.01 Å) and 1 Si at 2.93 Å", "Si": "8 Pd at 2.55 Å and 6 Cu (2 at 2.93 and 4 at 3.01 Å)"}, "lowest_mixture_of_other_formulas": [{"formula": "Pd3Si", "space_group": "Pnma", "share_of_atoms": 0.5, "formation_energy_eV_per_atom": -0.608, "structure_is_from": "the Materials Project"}, {"formula": "PdCu3", "space_group": "P4/mmm", "share_of_atoms": 0.5, "formation_energy_eV_per_atom": -0.102, "structure_is_from": "the Materials Project"}], "energy_above_that_mixture_meV_per_atom": 31}, "notes_on_the_results": {"notes": ["Started from a learned potential's guess instead, DFT relaxes the crystal into another form, which isn't clearly lower.", "The relaxed crystal is itself among the listed phases, one from Alexandria.", "No lower state came from starting with parallel spins."]}, "run_times": {"relaxation_and_ground_state": ["The learned potential PET-MAD, first guess at the structure, which DFT may not use (8 atoms): 17 s on 4 vCPUs (Intel Xeon).", "r²SCAN single point, 10 runs (8 atoms): from 5 s (100 k-points, spin-polarised) to 22 s (864 k-points) on 4 vCPUs, summing to 95 s.", "r²SCAN relaxation, 3 runs (8 atoms): from 5 s (147 k-points, 5 steps) to 15 s (400 k-points, 6 steps) on 4 vCPUs (Intel Xeon), summing to 32 s.", "r²SCAN single point with band energies (8 atoms, 400 k-points, bands at 184 k-points): 12 s on 4 vCPUs (Intel Xeon 6975P-C).", "Together these used 10 vCPU-minutes."]}}